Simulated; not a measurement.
{"property": "formation energy and charge levels of a defect in a 2D semiconductor or insulator", "host": "monolayer SnS (puckered)", "formula": "SnS", "defect": "O on a site of S", "symbol": "O_S", "series": ["Atoms on a site of S, in monolayer SnS, with what is put in changing", "Monolayers with O on the site of an anion, with the host changing"], "method": "Plane-wave PAW DFT in our DFT code, on a free-standing monolayer that repeats only in its plane, with no symmetry and no vibrations. r²SCAN+rVV10 made 87 rough relaxations in a cell of 48 sites at one k-point, from different sites, remade bonds, random moves and net spins, and from the lowest neutral shapes among 120 relaxations in the learned potential PET-MAD and in another. r²SCAN+rVV10 relaxed the lowest few at each charge in the main cell of 100 sites at Γ, and HSE06, which has no dispersion here, relaxed the lowest few of those, and each charge's shape at the next. r²SCAN+rVV10 also tried HSE06's lowest. rev-vdW-DF2 relaxed only r²SCAN+rVV10's lowest, or failing that HSE06's. Each of these three functionals has its own lattice, which is held. Forces were brought under 0.025 eV/Å. The charges from −2 to +2 were tried. The screened hybrid is a single point on HSE06's structure. It is r²SCAN with a share of exact exchange that follows the sheet's calculated screening, from 10% at short range to 100% at long range. Spin–orbit coupling is only in the values that name it, which are single points with any moment along the normal. Each listed charge's lowest state in the main cell was tested by our DFT code's search for lower electronic states. A charged cell is corrected to a lone defect by our own form of the dielectric-slab correction (after Komsa and others, Phys. Rev. X 4, 031044), with r²SCAN+rVV10's static polarisabilities and the far atoms' potentials.", "lab_check_and_known_error": "This kind missed its lab check for levels, sites and ionisation energies, and passed it for the type of doping. The levels were measured by tunnelling in Mo and W dichalcogenides on substrates, while these sheets are free, and are themselves uncertain by 0.1 to 0.35 eV. With spin–orbit shifts added, HSE06's one-electron levels missed 21 measured depths by 0.30 eV on average (14% of the gap, against a mark of 10%), mostly by being shallower, and ordered 87% of clearly different pairs rightly. Its charge transition levels missed 12 by 0.29 eV (15%), the screened hybrid's by 0.27 (14%), and both ordered only 55% rightly. HSE06 had the measured type of doping in 24 of 26 cases, and the site, shape or spin in 10 of 14, some of them measured on thicker crystals, and two hosts' ionisation energies missed by 3% on average. Before doubtful measurements were set aside those were 25 of 29, 10 of 15 and, for three hosts, 6%. No formation energy was checked against a measurement. In r²SCAN+rVV10, and mostly in Mo and W dichalcogenides, a cell about twice as large moved formation energies and levels by 0.02 eV on average (under 1% of the mean energy or gap), though a shallow carrier's can move by 0.2. In that functional VASP repeated 49 formation energies to 0.02 eV on average (0.7% of their mean size), and 99 levels to under 0.01 eV (0.3% of the gap). In 59 cases from across this kind, a search with three times the starts found an HSE06 state that was over 0.1 eV lower (4% of a typical gap) at 10 of 195 charges, by up to 0.85 eV, though at none in a Mo or W dichalcogenide.", "definitions": "A defect counts as named while its guests stay near their sites and no other atom leaves its own by most of a bond. Other defects of the same atoms, such as swaps, weren't searched in full. Charge transition levels are thermodynamic, between the lowest shapes and spins found at each charge, and include the weakly screened energy of charging a sheet in vacuum. Of the band gaps, only the screened hybrid's and G₀W₀'s have that energy too, so a level just beyond another method's edge (a negative depth) can be inside a free sheet's gap. The screened hybrid's depths can be a few tenths of an eV too large, as its gap is mostly wider than G₀W₀'s and lacks spin–orbit coupling. A substrate or a dielectric would narrow the gap, and make donors and acceptors shallower. A carrier spreads over the cell if its mean weight on the outer half of the atoms is over 60% of that on all. A charge that is only such a carrier isn't counted, and a method that doesn't hold a charge has no value for its levels. A defect that is positive at mid-gap acts as a donor, and one that is negative as an acceptor, while a neutral one may still be a deep trap. There two charges are given where a level lies within 0.1 eV, and a neutral defect's spread carrier counts as given up. The screening length is 2π times the in-plane polarisability. One-electron levels are Kohn–Sham eigenvalues above that method's valence band, aligned by the far atoms with no charge correction. They're among the ten bands on either side of the last filled one, less those that spread over the cell. Without spin or spin–orbit coupling each holds two electrons. HSE06's solid reservoirs have r²SCAN+rVV10's cells, which are scaled to its own minimum unless they hold layers, chains or molecules. In a limit that is rich in one of the host's elements, the monolayer sets the other's, and no further compound is considered. A method in which the monolayer is unstable against its elements has no such limits. Heights count from the bent sheet, and nearest atoms are in Å from the defect's middle, with z along the normal. Moments are Hirshfeld's. A small v is a vacancy.", "notes": ["O_S(+2) bends or strains the whole cell, so its energy depends on the cell's size.", "O_S(+2) fits the model of its charge poorly, so its correction is less sure.", "O_S(+1) is counted, in r²SCAN+rVV10 and the runs that start from it, with another shape. There: One O lies 0.50 Å inwards and 0.82 Å sideways from a site of S, with 3 Sn at 2.11, 2.13 and 2.24 Å. From it, that site's other neighbours are 1 Sn at 3.96 Å. Around a taken site of S, Sn–Sn has closed from 4.17 to 3.63 Å. Of the host's atoms, these have drawn together: S–Sn from 3.31 to 2.73 Å. The sheet bends by 0.4 Å across the cell.", "In the screened hybrid the charge +2 isn't listed as stable, since it's the lowest only at Fermi levels where the perfect sheet itself traps carriers, or within 0.05 eV of those.", "In the screened hybrid the charge -2 isn't listed as stable, since it's the lowest only at Fermi levels where the perfect sheet itself traps carriers, or within 0.05 eV of those."], "host_values": {"lattice_constants_Å": {"HSE06": [3.965, 4.439], "r²SCAN+rVV10": [3.959, 4.353], "rev-vdW-DF2": [4.053, 4.243]}, "bonds_in_HSE06_Å": {"Sn–S": [2.57, 2.66]}, "band_gap_eV": {"HSE06": 2.23, "screened hybrid": 3.08, "r²SCAN+rVV10": 1.87, "rev-vdW-DF2": 1.51, "r²SCAN+rVV10 with spin–orbit coupling": 1.79, "G₀W₀ from r²SCAN, on HSE06's structure": 3.07}, "valence_band_from_the_vacuum_eV": {"HSE06": -5.21, "screened hybrid": -5.67, "r²SCAN+rVV10": -4.95, "rev-vdW-DF2": -4.79, "r²SCAN+rVV10 with spin–orbit coupling": -4.96}, "static_screening_length_in_r²SCAN+rVV10_Å": 79.6, "carriers_trapped_by_the_perfect_sheet": {"about": "In the same cells and methods, the sheet with no defect was searched for a pair of holes or of electrons that traps itself, from joined atoms and broken bonds, and in HSE06 for a single carrier, from a few distortions. A positive depth means that they are lower trapped than in the band, and a negative one that the state is metastable. No barrier to trapping was calculated, and none of this was checked against a measurement.", "states": [{"carriers": "an electron", "structure_in_HSE06": "Of the host's atoms, these have drawn together: S–Sn from 3.37 to 2.67 Å. Of the host's atoms, these have drawn apart: S–Sn from 2.66 to 3.12 Å, S–Sn from 2.66 to 3.15 Å and S–Sn from 2.66 to 3.26 Å. The sheet bends by 0.3 Å across the cell. The largest moment is 0.31 μB, on Sn.", "transition": "(0/-1)", "below_the_conduction_band_eV": {"HSE06": -0.44, "screened hybrid": -0.01}}, {"carriers": "two electrons", "structure_in_HSE06": "Of the host's atoms, these have drawn together: S–Sn from 3.37 to 2.61 Å, S–Sn from 3.37 to 2.69 Å, S–Sn from 3.37 to 2.75 Å and Sn–Sn from 4.16 to 3.01 Å. Of the host's atoms, these have drawn apart: S–Sn from 2.66 to 3.18 Å, S–Sn from 2.66 to 3.24 Å and S–Sn from 2.66 to 3.52 Å. The sheet bends by 0.4 Å across the cell.", "transition": "(0/-2)", "below_the_conduction_band_eV": {"HSE06": -0.16, "screened hybrid": 0.28, "r²SCAN+rVV10": -0.3}}, {"carriers": "a hole", "structure_in_HSE06": "No bond is made or broken. The sheet bends by 0.2 Å across the cell. The largest moment is 0.32 μB, on Sn.", "transition": "(+1/0)", "above_the_valence_band_eV": {"HSE06": -0.15, "screened hybrid": 0.23}}, {"carriers": "two holes", "structure_in_HSE06": "Of the host's atoms, these have drawn together: S–Sn from 3.37 to 2.60 Å (×2). Of the host's atoms, these have drawn apart: S–Sn from 2.66 to 3.47 Å (×2). The sheet bends by 0.5 Å across the cell.", "transition": "(+2/0)", "above_the_valence_band_eV": {"HSE06": -0.08, "screened hybrid": 0.26, "r²SCAN+rVV10": -0.36}}]}, "formation_energy_eV_per_formula_unit": {"HSE06": -0.82, "r²SCAN+rVV10": -0.77, "rev-vdW-DF2": -0.83}}, "formation_energy_when_neutral_eV": {"caution": "Some of these results are doubtful; see the notes after them.", "from O₂ gas and α-S": {"HSE06": -1.21, "r²SCAN+rVV10": -1.43, "rev-vdW-DF2": -1.33}, "on the two limits": "They are lower bounds, since a guest's own compounds with the host's elements may form first, which can raise them by several eV.", "Sn-rich, with O from O₂ gas": {"HSE06": -2.03, "r²SCAN+rVV10": -2.2, "rev-vdW-DF2": -2.17}, "S-rich, with O from O₂ gas": {"HSE06": -1.21, "r²SCAN+rVV10": -1.43, "rev-vdW-DF2": -1.33}, "notes_on_the_results": {"caution": ["The defect bends or strains the whole cell, so its energies depend on the cell's size, and a substrate would change them."]}}, "charge_with_the_Fermi_level_at_mid_gap": {"HSE06": "0", "screened hybrid": "0", "r²SCAN+rVV10": "0", "rev-vdW-DF2": "0"}, "charges_stable_within_the_gap": {"HSE06": [0], "screened hybrid": [0]}, "charge_transition_levels": [{"transition": "(+2/+1)", "caution": "Some of these results are doubtful; see the notes after them.", "from_the_vacuum_eV": {"HSE06": -5.02, "screened hybrid": -5.19, "r²SCAN+rVV10": -5.0, "r²SCAN+rVV10 with spin–orbit coupling": -5.01}, "above_the_valence_band_eV": {"HSE06": 0.19, "screened hybrid": 0.48, "r²SCAN+rVV10": -0.05, "r²SCAN+rVV10 with spin–orbit coupling": -0.05}, "below_the_conduction_band_eV": {"HSE06": 2.04, "screened hybrid": 2.61, "r²SCAN+rVV10": 1.92, "r²SCAN+rVV10 with spin–orbit coupling": 1.83}, "notes_on_the_results": {"caution": ["At the charge +1, r²SCAN+rVV10 has another shape or spin than HSE06, and rev-vdW-DF2 starts from that. At the charge +1 the carrier is lower when spread over the cell in r²SCAN+rVV10, where a higher state that holds it is counted. In HSE06 the charge +1 is never the lowest (negative U)."]}}, {"transition": "(+1/0)", "caution": "Some of these results are doubtful; see the notes after them.", "from_the_vacuum_eV": {"HSE06": -5.41, "screened hybrid": -5.61, "r²SCAN+rVV10": -5.47, "r²SCAN+rVV10 with spin–orbit coupling": -5.49}, "above_the_valence_band_eV": {"HSE06": -0.2, "screened hybrid": 0.06, "r²SCAN+rVV10": -0.51, "r²SCAN+rVV10 with spin–orbit coupling": -0.53}, "below_the_conduction_band_eV": {"HSE06": 2.43, "screened hybrid": 3.02, "r²SCAN+rVV10": 2.38, "r²SCAN+rVV10 with spin–orbit coupling": 2.31}, "notes_on_the_results": {"caution": ["In HSE06 and the screened hybrid the perfect sheet's own level for trapped holes is deeper than this one or within 0.2 eV of it, so in this step the defect holds them little better, if at all. At the charge +1, r²SCAN+rVV10 has another shape or spin than HSE06, and rev-vdW-DF2 starts from that. At the charge +1 the carrier is lower when spread over the cell in r²SCAN+rVV10, where a higher state that holds it is counted. In HSE06 the charge +1 is never the lowest (negative U)."]}}, {"transition": "(0/-1)", "caution": "Some of these results are doubtful; see the notes after them.", "from_the_vacuum_eV": {"HSE06": -2.79, "screened hybrid": -2.73, "r²SCAN+rVV10": -2.91, "rev-vdW-DF2": -3.02, "r²SCAN+rVV10 with spin–orbit coupling": -2.92}, "above_the_valence_band_eV": {"HSE06": 2.42, "screened hybrid": 2.94, "r²SCAN+rVV10": 2.04, "rev-vdW-DF2": 1.77, "r²SCAN+rVV10 with spin–orbit coupling": 2.04}, "below_the_conduction_band_eV": {"HSE06": -0.19, "screened hybrid": 0.14, "r²SCAN+rVV10": -0.17, "rev-vdW-DF2": -0.27, "r²SCAN+rVV10 with spin–orbit coupling": -0.26}, "notes_on_the_results": {"caution": ["In HSE06 and the screened hybrid the perfect sheet's own level for trapped electrons is deeper than this one or within 0.2 eV of it, so in this step the defect holds them little better, if at all. At the charge -1 the carrier is lower when spread over the cell in HSE06, where a higher state that holds it is counted. In HSE06 the charge -1 is never the lowest (negative U)."]}}, {"transition": "(-1/-2)", "caution": "Some of these results are doubtful; see the notes after them.", "from_the_vacuum_eV": {"HSE06": -2.99, "screened hybrid": -3.03, "r²SCAN+rVV10": -2.96, "rev-vdW-DF2": -2.95, "r²SCAN+rVV10 with spin–orbit coupling": -2.99}, "above_the_valence_band_eV": {"HSE06": 2.22, "screened hybrid": 2.64, "r²SCAN+rVV10": 1.99, "rev-vdW-DF2": 1.85, "r²SCAN+rVV10 with spin–orbit coupling": 1.97}, "below_the_conduction_band_eV": {"HSE06": 0.01, "screened hybrid": 0.44, "r²SCAN+rVV10": -0.12, "rev-vdW-DF2": -0.34, "r²SCAN+rVV10 with spin–orbit coupling": -0.19}, "notes_on_the_results": {"caution": ["In HSE06 and the screened hybrid the perfect sheet's own level for trapped electrons is deeper than this one or within 0.2 eV of it, so in this step the defect holds them little better, if at all. At the charge -1 the carrier is lower when spread over the cell in HSE06, where a higher state that holds it is counted. At the charge -2 the same atoms were 0.2 eV lower as another defect, in r²SCAN+rVV10's rough search, which isn't counted. In HSE06 the charge -1 is never the lowest (negative U)."]}}, {"transition": "(+2/0)", "from_the_vacuum_eV": {"HSE06": -5.21, "screened hybrid": -5.4, "r²SCAN+rVV10": -5.23, "rev-vdW-DF2": -5.12, "r²SCAN+rVV10 with spin–orbit coupling": -5.25}, "above_the_valence_band_eV": {"HSE06": 0.0, "screened hybrid": 0.27, "r²SCAN+rVV10": -0.28, "rev-vdW-DF2": -0.33, "r²SCAN+rVV10 with spin–orbit coupling": -0.29}, "below_the_conduction_band_eV": {"HSE06": 2.24, "screened hybrid": 2.81, "r²SCAN+rVV10": 2.15, "rev-vdW-DF2": 1.83, "r²SCAN+rVV10 with spin–orbit coupling": 2.07}, "notes_on_the_results": {"caution": ["In HSE06 and the screened hybrid the perfect sheet's own level for trapped holes is deeper than this one or within 0.2 eV of it, so in this step the defect holds them little better, if at all."]}}, {"transition": "(0/-2)", "caution": "Some of these results are doubtful; see the notes after them.", "from_the_vacuum_eV": {"HSE06": -2.89, "screened hybrid": -2.88, "r²SCAN+rVV10": -2.94, "rev-vdW-DF2": -2.98, "r²SCAN+rVV10 with spin–orbit coupling": -2.96}, "above_the_valence_band_eV": {"HSE06": 2.32, "screened hybrid": 2.79, "r²SCAN+rVV10": 2.02, "rev-vdW-DF2": 1.81, "r²SCAN+rVV10 with spin–orbit coupling": 2.01}, "below_the_conduction_band_eV": {"HSE06": -0.09, "screened hybrid": 0.29, "r²SCAN+rVV10": -0.15, "rev-vdW-DF2": -0.3, "r²SCAN+rVV10 with spin–orbit coupling": -0.22}, "notes_on_the_results": {"caution": ["In HSE06 and the screened hybrid the perfect sheet's own level for trapped electrons is deeper than this one or within 0.2 eV of it, so in this step the defect holds them little better, if at all. At the charge -2 the same atoms were 0.2 eV lower as another defect, in r²SCAN+rVV10's rough search, which isn't counted."]}}], "agreement_of_the_methods": "HSE06, r²SCAN+rVV10 and rev-vdW-DF2 agree on the sign of the formation energy from the elements, and span 0.22 eV, or 15% of the largest. HSE06, screened hybrid, r²SCAN+rVV10 and rev-vdW-DF2 agree on its charge at mid-gap. From the vacuum, the 3 functionals' (+2/+1) levels span 0.19 eV, or 9% of HSE06's gap. From the vacuum, the 3 functionals' (+1/0) levels span 0.20 eV, or 9% of HSE06's gap. From the vacuum, the 4 functionals' (0/-1) levels span 0.29 eV, or 13% of HSE06's gap. From the vacuum, the 4 functionals' (-1/-2) levels span 0.08 eV, or 4% of HSE06's gap. From the vacuum, the 4 functionals' (+2/0) levels span 0.28 eV, or 13% of HSE06's gap. From the vacuum, the 4 functionals' (0/-2) levels span 0.10 eV, or 4% of HSE06's gap.", "states": [{"charge": 2, "method": "HSE06", "net_spin_μB": 0, "structure": "One O lies 0.63 Å inwards and 0.93 Å sideways from a site of S, with 3 Sn at 2.14 (×2) and 2.16 Å. From it, that site's other neighbours are 1 Sn at 4.20 Å. Around a taken site of S, Sn–Sn has closed from 4.16 to 3.63 Å. Of the host's atoms, these have drawn together: S–Sn from 3.37 to 2.51 Å, S–Sn from 3.37 to 2.74 Å and S–Sn from 3.37 to 2.78 Å. Of the host's atoms, these have drawn apart: S–Sn from 2.66 to 3.69 Å. The sheet bends by 0.6 Å across the cell.", "Bader_charges_e": ["O -1.33"], "one_electron_levels_in_the_gap_eV": {"HSE06": ["1.96: empty, 48% on Sn, 47% on S"], "r²SCAN+rVV10 with spin–orbit coupling": ["1.38 (×2): empty"]}, "charge_correction_eV": 1.98, "nearest_atoms": ["O 0.00 0.00 -0.04", "Sn -0.77 1.75 0.92", "Sn 0.62 0.23 -2.07", "Sn -1.40 -1.64 0.05", "Sn 2.48 -1.62 1.06", "S -2.92 0.25 0.74", "Sn 2.81 2.80 1.32", "S -1.52 -1.54 -2.34", "S 2.65 -1.36 -1.49", "S 0.34 -3.25 0.69", "S -1.32 2.89 -1.32", "S 2.48 2.89 -1.19"], "next_states_found": [{"higher_by_eV": {"HSE06": 0.23}, "net_spin_μB": 0, "structure": "One O lies 0.06 Å outwards and 0.55 Å sideways from a site of S, with 3 Sn at 2.00 and 2.25 (×2) Å. Around a taken site of S, Sn–Sn has closed from 4.16 to 3.42 Å (×2). Of the host's atoms, these have drawn together: S–Sn from 3.37 to 2.59 Å and S–Sn from 3.37 to 2.60 Å. Of the host's atoms, these have drawn apart: S–Sn from 2.66 to 3.35 Å and S–Sn from 2.66 to 3.36 Å. The sheet bends by 0.2 Å across the cell."}]}, {"charge": 1, "method": "HSE06", "net_spin_μB": 1, "structure": "One O lies 0.26 Å inwards and 0.47 Å sideways from a site of S, with 3 Sn at 2.04 and 2.21 (×2) Å. Around a taken site of S, Sn–Sn has closed from 4.16 to 3.60 Å (×2).", "largest_moments_μB": ["Sn 0.34", "S 0.11", "S 0.11", "S 0.08", "S 0.08"], "Bader_charges_e": ["O -1.32"], "one_electron_levels_in_the_gap_eV": {"HSE06": ["0.66: down, empty, 48% on S, 48% on Sn"], "r²SCAN+rVV10 with spin–orbit coupling": ["0.57: empty"]}, "charge_correction_eV": 0.51, "nearest_atoms": ["O 0.00 0.00 0.84", "Sn 0.00 -0.67 -1.09", "Sn -1.76 1.20 1.42", "Sn 1.77 1.20 1.43", "S -1.90 1.69 -1.12", "S 1.91 1.69 -1.12", "Sn -1.92 -3.14 1.49", "Sn 1.94 -3.15 1.49", "S 1.85 -2.43 -1.03", "S -1.85 -2.43 -1.03", "S 3.90 -0.42 1.10", "S -3.89 -0.41 1.10", "S 0.00 3.97 1.00"], "next_states_found": [{"higher_by_eV": {"HSE06": 0.16}, "net_spin_μB": 1, "structure": "One O lies 0.50 Å inwards and 0.91 Å sideways from a site of S, with 3 Sn at 2.11, 2.13 and 2.23 Å. From it, that site's other neighbours are 1 Sn at 4.10 Å. Around a taken site of S, Sn–Sn has closed from 4.16 to 3.63 Å. Of the host's atoms, these have drawn together: S–Sn from 3.37 to 2.73 Å. The sheet bends by 0.4 Å across the cell."}]}, {"charge": 0, "method": "HSE06", "net_spin_μB": 0, "structure": "One O lies 0.58 Å inwards and 0.93 Å sideways from a site of S, with 3 Sn at 2.10, 2.14 and 2.17 Å. From it, that site's other neighbours are 1 Sn at 3.89 Å. Around a taken site of S, Sn–Sn has closed from 4.16 to 3.61 Å. Of the host's atoms, these have drawn together: S–Sn from 3.37 to 2.62 Å, S–Sn from 3.37 to 2.64 Å (×2), S–Sn from 3.37 to 2.65 Å (×3), S–Sn from 3.37 to 2.66 Å (×2) and S–Sn from 3.37 to 2.68 Å. Of the host's atoms, these have drawn apart: S–Sn from 2.66 to 3.32 Å, S–Sn from 2.66 to 3.33 Å, S–Sn from 2.66 to 3.37 Å, S–Sn from 2.66 to 3.40 Å and S–Sn from 2.66 to 3.41 Å (×2), among others. The sheet bends by 0.2 Å across the cell.", "Bader_charges_e": ["O -1.34"], "one_electron_levels_in_the_gap_eV": {"HSE06": [], "r²SCAN+rVV10 with spin–orbit coupling": []}, "nearest_atoms": ["O 0.00 0.00 0.34", "Sn 0.78 0.13 -1.61", "Sn -1.00 1.74 1.10", "Sn -1.01 -1.77 1.10", "Sn 2.84 2.40 1.48", "S 2.27 2.27 -1.01", "S -1.63 -2.13 -1.37", "Sn 2.86 -1.97 1.37", "S -3.29 0.45 0.83", "S -1.33 2.69 -1.29", "S 2.88 -1.42 -1.13", "S 0.90 -3.61 0.86", "Sn -3.37 -0.14 -1.68"], "next_states_found": [{"higher_by_eV": {"HSE06": 0.1}, "net_spin_μB": 0, "structure": "One O lies 0.50 Å inwards and 0.36 Å sideways from a site of S, with 3 Sn at 2.12 and 2.18 (×2) Å. Around a taken site of S, Sn–Sn has closed from 3.96 to 3.38 Å. The sheet bends by 0.2 Å across the cell."}]}, {"charge": -1, "method": "HSE06", "net_spin_μB": 1, "structure": "One O lies 0.46 Å inwards and 0.91 Å sideways from a site of S, with 3 Sn at 2.08, 2.10 and 2.26 Å. From it, that site's other neighbours are 1 Sn at 3.74 Å. Around a taken site of S, Sn–Sn has closed from 3.96 to 3.29 Å and Sn–Sn has closed from 4.16 to 3.57 Å. The sheet bends by 0.2 Å across the cell.", "largest_moments_μB": ["Sn 0.41", "Sn 0.25"], "Bader_charges_e": ["O -1.35"], "one_electron_levels_in_the_gap_eV": {"HSE06": ["1.03: up, filled, 72% on Sn, 24% on S", "2.00: down, empty, 71% on Sn, 26% on S"], "r²SCAN+rVV10 with spin–orbit coupling": ["0.90: filled", "1.59: empty"]}, "charge_correction_eV": 0.51, "nearest_atoms": ["O 0.00 0.00 0.51", "Sn -0.66 1.79 1.39", "Sn 0.41 0.03 -1.53", "Sn -1.26 -1.76 1.15", "Sn 2.53 2.59 1.45", "S -1.56 -1.81 -1.43", "Sn 2.56 -2.01 1.32", "S -1.24 2.81 -0.92", "S 2.57 -1.52 -1.18", "S -3.39 0.43 0.93", "S 2.59 2.96 -1.06", "S 0.63 -3.73 0.88", "S 4.48 0.73 1.04"], "next_states_found": [{"higher_by_eV": {"HSE06": 0.07}, "net_spin_μB": 1, "structure": "One O lies 0.53 Å inwards and 0.46 Å sideways from a site of S, with 3 Sn at 2.12 and 2.17 (×2) Å. Around a taken site of S, Sn–Sn has closed from 3.96 to 3.39 Å."}]}, {"charge": -2, "method": "HSE06", "net_spin_μB": 0, "structure": "One Sn lies 0.62 Å outwards and 1.18 Å sideways from a site of S, with 1 O at 2.15 Å, 1 S at 2.65 Å and 1 Sn at 3.05 Å. From it, that site's other neighbours are 1 Sn at 3.56 Å. One O lies 0.37 Å inwards and 0.99 Å sideways from a site of S, with 3 Sn at 2.07, 2.15 and 2.18 Å. A site of Sn is empty, and around it S–S is 3.74 Å, against 3.66 Å in the perfect sheet. Those two sites are 2.66 Å apart. The sheet bends by 0.4 Å across the cell.", "Bader_charges_e": ["Sn +0.70", "O -1.35"], "one_electron_levels_in_the_gap_eV": {"HSE06": ["1.17: filled, 77% on Sn, 19% on S"], "r²SCAN+rVV10 with spin–orbit coupling": ["1.07 (×2): filled"]}, "charge_correction_eV": 2.06, "nearest_atoms": ["Sn 0.29 0.33 1.88", "O 0.64 -1.48 0.76", "S -0.66 1.38 -0.36", "Sn 0.89 -1.21 -1.28", "Sn -0.77 -3.06 1.32", "Sn 3.19 1.26 1.70", "Sn 3.01 -3.32 1.35", "S -1.09 -3.03 -1.27", "S -3.08 -1.07 1.10", "S -2.84 3.82 1.49", "S 3.04 -2.87 -1.15", "S 1.19 3.88 1.35", "Sn -2.64 3.08 -0.94", "S 3.14 1.68 -0.83", "S 1.08 -5.08 0.92", "Sn 1.05 3.19 -1.14", "Sn -4.81 0.78 1.67", "S 4.97 -0.79 1.12"], "next_states_found": [{"higher_by_eV": {"HSE06": 0.18}, "net_spin_μB": 0, "structure": "One O lies 0.55 Å inwards and 0.57 Å sideways from a site of S, with 3 Sn at 2.12 and 2.16 (×2) Å. Around a taken site of S, Sn–Sn has closed from 3.96 to 3.40 Å. Of the host's atoms, these have drawn together: Sn–Sn from 3.96 to 2.99 Å. Of the host's atoms, these have drawn apart: S–Sn from 2.66 to 3.58 Å (×2). The sheet bends by 0.3 Å across the cell."}]}], "lowest_neutral_shapes_of_the_search": [{"method": "r²SCAN+rVV10, roughly, in the small cell", "above_the_lowest_eV": 0.0, "net_spin_μB": 0, "structure": "One O lies 0.48 Å inwards and 0.33 Å sideways from a site of S, with 3 Sn at 2.12 and 2.19 (×2) Å. Around a taken site of S, Sn–Sn has closed from 3.96 to 3.37 Å."}, {"method": "r²SCAN+rVV10, roughly, in the small cell", "above_the_lowest_eV": 0.4, "net_spin_μB": 0, "structure": "One O lies 0.45 Å inwards and 0.66 Å sideways from a site of S, with 3 Sn at 2.08 (×2) and 2.46 Å. From it, that site's other neighbours are 1 Sn at 3.74 Å. Around a taken site of S, Sn–Sn has closed from 4.17 to 3.60 Å. Of the host's atoms, these have drawn together: S–Sn from 3.31 to 2.79 Å."}, {"method": "r²SCAN+rVV10, roughly, in the small cell", "above_the_lowest_eV": 0.48, "net_spin_μB": 0, "structure": "One Sn lies 0.10 Å inwards and 1.30 Å sideways from a site of Sn, with 1 O at 2.17 Å and 2 S at 2.52 and 2.84 Å. From it, that site's other neighbours are 2 S at 3.52 and 3.97 Å. One O lies 0.56 Å inwards and 0.12 Å sideways from a site of S, with 3 Sn at 2.13 and 2.17 (×2) Å. From it, that site's other neighbours are 1 Sn at 3.22 Å. Those two sites are 3.30 Å apart. Of the host's atoms, these have drawn together: S–Sn from 3.31 to 2.65 Å and S–Sn from 3.31 to 2.76 Å. Of the host's atoms, these have drawn apart: S–Sn from 2.67 to 3.17 Å."}], "run_times": ["r²SCAN+rVV10 single point in our DFT code (48 atoms): 20 s on 4 vCPUs (AMD EPYC).", "r²SCAN+rVV10 rough relaxations of the search, up to eight in turn, in our DFT code, 18 runs (48 atoms): 64 to 2,039 s each on 4 vCPUs (AMD EPYC, Intel Xeon).", "relaxations with a learned potential, and not DFT (48 atoms): 6 s on one shared H100.", "relaxations with the learned potential PET-MAD, and not DFT (48 atoms): 122 s on 16 vCPUs (AMD EPYC).", "r²SCAN+rVV10 single point in our DFT code, 7 runs (100 atoms): 44 to 180 s each on 16 vCPUs (AMD EPYC, Intel Xeon).", "r²SCAN+rVV10 relaxation in our DFT code, 13 runs (100 atoms): 75 to 358 s each on 16 vCPUs (AMD EPYC, Intel Xeon).", "HSE06 single point in our DFT code (100 atoms): 16 s on one H200.", "HSE06 relaxation in our DFT code, 11 runs (100 atoms): 230 to 902 s each on 16 vCPUs (AMD EPYC, Intel Xeon).", "HSE06 relaxation in our DFT code, 12 runs (100 atoms): 17 to 27 s each on one H200.", "HSE06 search for a lower electronic state in our DFT code, 3 runs (100 atoms): 868 to 1,741 s each on 32 vCPUs (Intel Xeon).", "r²SCAN+rVV10 search for a lower electronic state in our DFT code, 7 runs (100 atoms): 130 to 490 s each on 16 vCPUs (AMD EPYC, Intel Xeon).", "screened hybrid single point in our DFT code (100 atoms): 37 s on one H200.", "screened hybrid single point with a search for a lower electronic state in our DFT code, 2 runs (100 atoms): 835 to 4,309 s each on 32 vCPUs (AMD EPYC, Intel Xeon).", "rev-vdW-DF2 single point in our DFT code (100 atoms): 46 s on 16 vCPUs (AMD EPYC).", "rev-vdW-DF2 relaxation with a search for a lower electronic state in our DFT code, 5 runs (100 atoms): 86 to 370 s each on 16 vCPUs (AMD EPYC, Intel Xeon).", "r²SCAN+rVV10 spin–orbit single point in our DFT code (100 atoms): 11 s on one H200.", "r²SCAN+rVV10 spin–orbit single point with a search for a lower electronic state in our DFT code, 2 runs (100 atoms): 113 to 125 s each on 32 vCPUs (AMD EPYC).", "HSE06 search for a lower electronic state in our DFT code, 3 runs (100 atoms): 34 to 40 s each on one H200.", "screened hybrid single point with a search for a lower electronic state in our DFT code, 3 runs (100 atoms): 48 to 111 s each on one H200.", "r²SCAN+rVV10 spin–orbit single point with a search for a lower electronic state in our DFT code, 3 runs (100 atoms): 14 to 32 s each on one H200."]}